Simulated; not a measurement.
{"formula": "K2CdPuS4", "space_group": "P2/m", "property": "effective masses", "method": {"name": "r²SCAN+rVV10 without spin–orbit coupling or phonons, as the bare bands' conductivity masses, averaged over each edge's carriers at 300 K", "program": "The DFT code and BoltzTraP2 26.3.1", "known_error": "We have no test on magnets or on bands as narrow as its electrons', whose masses depend strongly on the functional, and whose real carriers often hop as small polarons."}, "notes": ["A carrier's mass is the harmonic mean over directions.", "The distance to the next band is the least at one k-point, among the states within 0.1 eV of the edge.", "A density-of-states mass is that of one band with both spins which would hold as many carriers.", "The moments are held in their order, which a real crystal may have lost at 300 K. Another order, even of nearly the same energy, can halve or double a heavy mass.", "Values are capped at 50 mₑ. A heavier mass is only rough, and the interpolation's noise can make it far too light.", "In reality an actinide's 5f bands are much changed by spin–orbit coupling and by correlation, which are left out, so the figures for any edge that is made of them are only a rough guide.", "Coordinates of k are in the reciprocal axes of the conventional cell.", "The remaining notes are on the crystal's structure and ground state.", "A partly filled 5f shell has several states in r²SCAN, and a calculation can end in one that is up to 0.1 eV per atom above the lowest, with another gap and another ranking of the magnetic orders.", "r²SCAN puts the filled 5f levels of plutonium too high and the empty ones too low, so the real gap may be much wider than r²SCAN's.", "r²SCAN+rVV10 can choose the wrong magnetic order, or give one to a crystal that really has none."], "caution": "Some of these results are doubtful; see the notes after them.", "structure": {"cell": {"a": 6.81, "b": 4.052, "c": 7.656, "beta": 108.49}, "sites": [["K", "1a", 0, 0, 0], ["K", "1e", 0.5, 0.5, 0], ["Cd", "1f", 0, 0.5, 0.5], ["Pu", "1g", 0.5, 0, 0.5], ["S", "2m", 0.2396, 0, 0.7001], ["S", "2n", 0.2747, 0.5, 0.2939]], "relaxed_in": "r²SCAN+rVV10", "starting_structure": "a calculated one from the Alexandria database"}, "values": {"electron_mass_mₑ": 4.3, "electron_masses_by_direction_mₑ": {"along b": 2.8, "at 8° from a": 3.6, "at 8° from the normal to the ab plane": 17}, "electron_density_of_states_mass_mₑ": 3.7, "effective_density_of_conduction_states_at_300_K_per_cm3": 1.8e+20, "conduction_bottom_at": "zone-boundary point k = (0, 0.5, 0.5)", "distance_to_the_next_conduction_band_of_its_spin_eV": 0.02, "distance_to_the_conduction_bottom_of_the_other_spin_eV": 1.32, "hole_mass_mₑ": 0.94, "hole_masses_by_direction_mₑ": {"along b": 0.36, "along a": 2.8, "normal to the ab plane": "over 50"}, "hole_density_of_states_mass_mₑ": 1.6, "effective_density_of_valence_states_at_300_K_per_cm3": 5.3e+19, "valence_top_at": "zone-boundary point k = (0.5, 0, −0.5)", "distance_to_the_next_valence_band_of_its_spin_eV": 0.18, "distance_to_the_valence_top_of_the_other_spin_eV": 0.38}, "ground_state": {"method": "r²SCAN+rVV10", "program": "dft", "energy_above_hull_meV_per_atom": 22, "magnetic_order": "ferromagnetic", "kind_of_order_is_decided_in_this_method": false}, "notes_on_the_results": {"notes": ["Holes, whose edge lies at the zone-boundary point k = (0.5, 0, −0.5): 0.36 mₑ along b, 2.77 along a and 94 normal to the ab plane, with a harmonic mean of 0.94. Their density-of-states mass, that of one band with both spins which would hold as many carriers as all their valleys do, is 1.65 mₑ. At the edge's own wavevector, the next band of its spin lies 0.52 eV lower. Among the states within 0.1 eV of the edge, that vertical distance falls to about 0.18 eV. The other spin's edge lies about 0.38 eV lower.", "HSE06 puts the valence top at zone-boundary point k = (0.5, 0, 0), so the holes' masses may differ from these.", "The gap of these bands, 0.55 eV, is well under HSE06's, 1.38, so their edges may be other states than the real ones, or have other shapes.", "The remaining notes are on the crystal's structure and ground state.", "The ground state's moments on plutonium are the spins alone, without the orbital moments that spin–orbit coupling brings. The real moments on plutonium, and their order, may be quite different, or they may vanish.", "The magnetic order is undecided, since the lowest states are too close to rank with confidence."]}, "run_times": {"this_property": ["r²SCAN+rVV10 single point with band energies, 5 runs (8 atoms, 240 k-points, spin-polarised): from 34 s (bands at 78 k-points) to 89 s (bands at 320 k-points) on 16 vCPUs (Intel Xeon), summing to 4.4 min.", "BoltzTraP2, band interpolation and Boltzmann transport (8 atoms, 8 bands, 588 irreducible k-points): 8 s on 4 vCPUs (Intel Xeon).", "Together these used 71 vCPU-minutes."]}}